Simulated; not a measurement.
{"formula": "Ti4NiAg", "space_group": "P4/mmm", "property": "electric field gradients and quadrupole couplings", "method": {"name": "r²SCAN", "program": "our DFT code", "known_error": "In our tests on 74 crystals, none a known magnet or with a U, 83 quadrupole couplings lay typically 10% from the measured ones, but small ones can be far off, and in four salts with nearly degenerate d orbitals Fe's Mössbauer splittings were mostly 1.6 to 3 times too large."}, "notes": ["The gradients are for atoms at rest. Vzz is the tensor's principal value of largest size. A coupling is the size of eQVzz/h, for the isotope's tabulated quadrupole moment Q (Stone, IAEA, INDC(NDS)-0833, 2021). A site's number counts its element's sites in the structure's order.", "The gradient at Ni is less sure than the known error says. In our repeats of gradients over 0.3 × 10²¹ V/m² that passed our other checks, our DFT code's and VASP's sizes differed by over a quarter at 17 of 48 sites of Ni and 12 of 44 of Ir, against 4% of all others.", "The gradients are those of the magnetic state, whose order, uneven filling of the orbitals or slight distortion can give a site a gradient or an asymmetry that the structure's symmetry forbids. Where it makes a site's atoms differ, the largest is given. An NQR line leaves out the hyperfine field of that order, which would split it."], "caution": "Some of these results are doubtful; see the notes after them.", "values": {"sites": {"Ti1": {"Vzz_1e21_V_per_m2": 1.29, "asymmetry": 0.0, "Vzz_axis": "along c", "isotope": "49Ti", "quadrupole_coupling_size_MHz": 7.7, "highest_NQR_line_MHz": 1.65}, "Ti2": {"Vzz_1e21_V_per_m2": 0.8, "asymmetry": 0.0, "Vzz_axis": "along c", "isotope": "49Ti", "quadrupole_coupling_size_MHz": 4.75, "highest_NQR_line_MHz": 1.02}, "Ni": {"Vzz_1e21_V_per_m2": -1.82, "asymmetry": 0.0, "isotope": "61Ni", "quadrupole_coupling_size_MHz": 7.11, "highest_NQR_line_MHz": 3.56}, "Ag": {"Vzz_1e21_V_per_m2": -4.96, "asymmetry": 0.0}}}, "structure": {"cell": {"a": 2.965, "c": 10.784}, "sites": [["Ti", "2g", 0, 0, 0.3137], ["Ti", "2h", 0.5, 0.5, 0.143], ["Ni", "1a", 0, 0, 0], ["Ag", "1d", 0.5, 0.5, 0.5]], "relaxed_in": "r²SCAN", "starting_structure": "a calculated one, made by putting other elements into a structure from the Materials Project or the Crystallography Open Database and relaxing it with the learned potential PET-OMat"}, "ground_state": {"method": "r²SCAN", "program": "our DFT code", "energy_above_hull_meV_per_atom": 0, "magnetic_order": "antiferromagnetic", "kind_of_order_is_decided_in_this_method": false}, "notes_on_the_results": {"notes": ["At Ni and Ag, a coarser mesh of k-points may change the gradient by up to a quarter, or by 0.04 × 10²¹ V/m² where it is small.", "The remaining notes are on the crystal's structure and ground state.", "The magnetic order is undecided, since the lowest states are too close to rank with confidence. Only some starts reach its moments, and DFT often gives such a metal moments that the real one lacks, so this one's may not be real."]}, "run_times": {"this_property": ["Our DFT code, r²SCAN single point with electric field gradients, 2 runs (12 atoms, spin-polarised): 22 s (432 k-points) and 34 s (968 k-points) on 16 vCPUs (AMD EPYC)."]}}